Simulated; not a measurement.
{"formula": "RbTiO(PO4)", "space_group": "Pna2_1", "property": "relaxed structure and ground state", "method": {"name": "LDA", "program": "dft", "in_general": "The crystal is relaxed with density functional theory in a plane-wave PAW code, using LDA, the local density approximation, with spin. DFT starts from a learned potential's guess (PET-MAD or PET-OMat) where that lies near the starting structure, and from the starting structure too where the guess goes far. A few collinear magnetic orders are tried wherever a moment survives, and the relaxation keeps the starting symmetry unless such an order lowers it. All this is at 0 K, for perfectly ordered crystals, without zero-point energy, spin–orbit coupling, a Hubbard U or long-range dispersion forces.", "caveats": ["Its PAW files were made for PBE, and in tests two programs' LDA formation energies typically differed by 0.01 eV per atom, and by 0.02 in oxides."]}, "values": {"volume_Å3_per_atom": 13.43, "density_g_per_cm3": 3.78, "formation_energy_eV_per_atom": -2.946, "band_gap_eV": 3.25, "least_direct_gap_eV": 3.25, "magnetic_order": "none"}, "structure": {"cell": {"a": 12.794, "b": 6.418, "c": 10.467}, "sites": [["Rb", "4a", 0.1073, 0.1897, 0], ["Rb", "4a", 0.1203, 0.7806, 0.2501], ["Ti", "4a", 0.1276, 0.4991, 0.5608], ["Ti", "4a", 0.2463, 0.7614, 0.8107], ["P", "4a", 0.0007, 0.3354, 0.3069], ["P", "4a", 0.18, 0.0029, 0.5543], ["O", "4a", 0.013, 0.4838, 0.4196], ["O", "4a", 0.0123, 0.537, 0.6831], ["O", "4a", 0.0955, 0.806, 0.828], ["O", "4a", 0.099, 0.2003, 0.2874], ["O", "4a", 0.1122, 0.1945, 0.5819], ["O", "4a", 0.1123, 0.8118, 0.5251], ["O", "4a", 0.2201, 0.4614, 0.4249], ["O", "4a", 0.2228, 0.5525, 0.6782], ["O", "4a", 0.2478, 0.4608, 0.1689], ["O", "4a", 0.2479, 0.5412, 0.9382]], "relaxed_in": "LDA", "starting_structure": "a measured one from the Crystallography Open Database", "before_relaxation": {"space_group": "Pna2_1", "cell": {"a": 12.963, "b": 6.503, "c": 10.561}, "sites": [["Rb", "4a", 0.1055, 0.1921, 0], ["Rb", "4a", 0.115, 0.7835, 0.2488], ["Ti", "4a", 0.1271, 0.4997, 0.5745], ["Ti", "4a", 0.2483, 0.768, 0.8231], ["P", "4a", 0.0003, 0.3331, 0.3169], ["P", "4a", 0.1799, 0.0019, 0.5623], ["O", "4a", 0.0145, 0.4791, 0.4286], ["O", "4a", 0.0136, 0.5389, 0.6943], ["O", "4a", 0.0945, 0.8062, 0.8376], ["O", "4a", 0.0981, 0.2018, 0.2952], ["O", "4a", 0.1129, 0.1904, 0.5901], ["O", "4a", 0.1138, 0.8115, 0.5322], ["O", "4a", 0.222, 0.4607, 0.4315], ["O", "4a", 0.2226, 0.5451, 0.6845], ["O", "4a", 0.2479, 0.4579, 0.1743], ["O", "4a", 0.249, 0.5437, 0.9474]]}}, "measured": ["Measured at 293 K: a = 12.963 Å, b = 6.503 Å and c = 10.561 Å (Norberg et al., Acta Crystallographica B, 2003; COD 2103975). The relaxed volume is 3.5% smaller. In the measured cell, the relaxed fractional coordinates put every atom within 0.12 Å of its measured place."], "notes_on_the_results": {"notes": ["Relaxed RbTiO(PO₄): space group Pna2_1, 64 atoms in the primitive cell, 13.43 Å³ per atom, 3.78 g/cm³", "Neighbours: Rb1 has 9 O at 2.73 to 3.06 Å [1 more O at 3.68 Å]. Rb2 has 9 O (8 at 2.74 to 3.08 and 1 at 3.46 Å) [1 more O at 3.75 Å]. Ti1 and Ti2 have 6 O at 1.76 to 2.08 Å [TiO₆ octahedron, uneven bonds, angles 81 to 101°]. P1 and P2 have 4 O at 1.52 to 1.55 Å. O1, O2, O4, O6, O9 and O10 have 1 P at 1.52 to 1.55 Å, 1 Ti at 1.94 to 2.08 Å (P–O–Ti 131 to 134°) and 2 Rb at 2.73 to 3.08 Å. O3 has 1 P at 1.55 Å, 1 Ti at 1.96 Å (P–O–Ti 133°) and 1 Rb at 3.05 Å. O5 has 1 P at 1.53 Å, 1 Ti at 1.98 Å (P–O–Ti 136°) and 1 Rb at 3.46 Å. O7 and O8 have 2 Ti at 1.76 to 1.95 Å (137 to 138° apart) and 2 Rb at 2.76 to 3.03 Å. The shortest Rb–P distance is 3.30 Å, Ti–Ti 3.43 Å, Rb–Ti 3.58 Å and Rb–Rb 3.71 Å.", "Formation energy: −2.946 eV per atom, from bcc Rb (space group Im-3m), ω-Ti (space group P6/mmm; LDA puts this form 24 meV per atom lower than hcp Ti), black P (space group Cmce; measured enthalpies start from red P or else from white P, which lies higher) and O₂ molecules.", "Magnetism: no moments survive from a start with parallel spins.", "Band gap (LDA): 3.25 eV, direct, at the zone-boundary point k = (0, 0.5, 0.5). Here k is in the reciprocal axes of the conventional cell."]}, "run_times": {"this_calculation": ["The learned potential PET-MAD, first guess at the structure, which DFT may not use (64 atoms): 24 s on 4 vCPUs (Intel Xeon).", "LDA single point, 2 runs (64 atoms): 27 s (12 k-points, spin-polarised) and 41 s (54 k-points) on 16 vCPUs.", "LDA relaxation (64 atoms, 12 k-points, 6 steps): 22 s on 16 vCPUs (AMD EPYC).", "LDA single point with band energies, 3 runs (64 atoms, 12 k-points): from 27 s (bands at 20 k-points) to 76 s (bands at 30 k-points) on 16 vCPUs (AMD EPYC), summing to 2.4 min.", "Together these used 65 vCPU-minutes."]}}